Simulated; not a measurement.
{"formula": "HfNb3Zn8", "space_group": "P3m1", "property": "magnetic moments under pressure", "method": {"name": "r²SCAN, from cells of slightly less and more volume with the shape and atoms relaxed, at 0 K", "program": "dft", "known_error": "In our tests of r²SCAN on three strongly magnetic metals, the net moment's fall with pressure was within 12% of the measured one in two of them, but three times too small in YFe₂, and in 29 crystals whose d ln m/d ln V was 1 or more, another meta-GGA found no magnetic order in half, and typically differed by a factor of two in the rest."}, "notes": ["The values leave out spin–orbit coupling.", "The remaining notes are on the crystal's structure and ground state.", "r²SCAN can give a metal moments that are too large, or that the real one lacks, and can choose the wrong order."], "caution": "Some of these results are doubtful; see the notes after them.", "structure": {"cell": {"a": 5.069, "c": 8.142}, "sites": [["Hf", "1a", 0, 0, 0], ["Nb", "1a", 0, 0, 0.3664], ["Nb", "1b", "1/3", "2/3", 0.5007], ["Nb", "1b", "1/3", "2/3", 0.859], ["Zn", "1c", "2/3", "1/3", 0.4313], ["Zn", "1c", "2/3", "1/3", 0.9304], ["Zn", "3d", 0.4941, 0.5059, 0.1853], ["Zn", "3d", 0.8386, 0.1614, 0.6784]], "relaxed_in": "r²SCAN", "starting_structure": "a calculated one from the Alexandria database"}, "values": {"log_moment_slope_with_log_volume": null, "hydrostatic_bulk_modulus_GPa": null}, "ground_state": {"method": "r²SCAN", "program": "dft", "energy_above_hull_meV_per_atom": 15, "magnetic_order": "antiferromagnetic"}, "notes_on_the_results": {"notes": ["Under pressure the cell's shape doesn't follow smoothly, so the numbers that follow may be far off, and don't count as results. With 2% less and more volume (steps of 0.02 in ln V), and the shape and atoms relaxed, in the same magnetic order, the pressure changes by +3.01 and −2.75 GPa, which is a bulk modulus of 144 GPa. Each 1% of volume changes a by 0.35% and c by 0.30%. The integral of the spin density's size, which is 0.19 μB per atom, changes by −2.41% when squeezed and by +2.43% when stretched, so d ln m/d ln V is 1.21."]}, "run_times": {"this_property": ["r²SCAN relaxation in a fixed cell, 7 runs (24 atoms, 300 k-points, spin-polarised): from 2.4 min (2 steps) to 9.8 min (12 steps) on 16 vCPUs (AMD EPYC), summing to 31 min."]}}